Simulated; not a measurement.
{"formula": "CaICl", "space_group": "Pnma", "property": "electric field gradients and quadrupole couplings", "method": {"name": "r²SCAN+rVV10", "program": "dft", "known_error": "In our tests on 74 crystals, 83 quadrupole couplings of various elements lay typically 10% from the measured ones, and within 25% four times in five, though small ones can be far off."}, "notes": ["The gradients are for atoms at rest. Vzz is the tensor's principal value of largest size. A coupling is the size of eQVzz/h, for the isotope's tabulated quadrupole moment Q (Stone, IAEA, INDC(NDS)-0833, 2021).", "Spin–orbit coupling is left out, which can move the gradients at and beside I. In our tests it moved some heavy elements' by next to nothing, and Bi's in Bi₂Se₃ by over half.", "The remaining notes are on the crystal's structure and ground state.", "The gap of a halide in r²SCAN+rVV10 is typically 25 to 35% too narrow, by our tests.", "With spin–orbit coupling a gap in r²SCAN+rVV10 is usually too narrow, so it needn't be nearer the real one than the gap without."], "structure": {"cell": {"a": 7.325, "b": 4.313, "c": 12.986}, "sites": [["Ca", "4c", 0.2375, 0.25, 0.0027], ["I", "4c", 0.0849, 0.25, 0.3583], ["Cl", "4c", 0.4133, 0.25, 0.6014]], "relaxed_in": "r²SCAN+rVV10", "starting_structure": "a calculated one from the Alexandria database"}, "values": {"sites": {"Ca": {"Vzz_1e21_V_per_m2": 0.99, "asymmetry": 0.18, "isotope": "43Ca", "quadrupole_coupling_size_MHz": 0.976, "highest_NQR_line_MHz": 0.208}, "I": {"Vzz_1e21_V_per_m2": 1.99, "asymmetry": 0.5, "isotope": "127I", "quadrupole_coupling_size_MHz": 33.2, "highest_NQR_line_MHz": 9.53}, "Cl": {"Vzz_1e21_V_per_m2": -2.25, "asymmetry": 0.37, "Vzz_axis": "along c", "isotope": "35Cl", "quadrupole_coupling_size_MHz": 4.45, "highest_NQR_line_MHz": 2.28}}}, "ground_state": {"method": "r²SCAN+rVV10", "program": "dft", "energy_above_hull_meV_per_atom": 21, "magnetic_order": "none"}, "notes_on_the_results": {"notes": ["By Löwdin's projections, Cl's p orbital along the axis of Vzz holds 1.87 electrons, and the two across it 1.83 each on average. These counts move charge from anions to cations, so they compare only between sites with like neighbours, and to about 0.03 electron. In our tests an imbalance of under 0.2 electron followed the gradient poorly."]}, "run_times": {"this_property": ["r²SCAN+rVV10 single point with electric field gradients (12 atoms, 135 k-points): 7 s on 16 vCPUs (Intel Xeon).", "r²SCAN+rVV10 single point (12 atoms, 135 k-points): 16 s on 16 vCPUs (Intel Xeon).", "Together these used 6.1 vCPU-minutes."]}}